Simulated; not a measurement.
{"formula": "La2MgInN", "space_group": "P4/mmm", "property": "orbital make-up of the electronic states", "method": {"name": "r²SCAN, with Löwdin's projections of the states", "program": "our DFT code", "known_error": "In our tests on 61 crystals, our DFT code and VASP agreed within 0.05 eV on a centre and 1 point on a share nine times in ten, but another choice of orbitals often changes a share by 10 to 60% of itself, and typically moves a centre by 0.1 eV, or by 0.3 for an early metal's d and 0.7 for a metal's p."}, "notes": ["Our DFT code projects the states on free atoms' orbitals, made orthogonal by Löwdin's method, and our own script averages over energy, so counts and shares are approximate.", "A shell's centre is the mean energy of the middle 80% of its filled states, over all its element's atoms, and its marks are the means around their 10% and 90% points. Its count includes its share of the bonds, so a formally empty shell has one too.", "What a shell has below the lowest energy that is counted, as in the 2s bands of N, O and F, is left out, so its count can be short.", "Energies are from the Fermi level, and states are counted down to −12 eV, or −17 for In 5s. A shell may have gaps between its marks, so its centre is a mean and needn't be a level. Weight in a distant band can pull a mark far out, and the centre too.", "Densities of states are of both spins, and are converged to about 5%, except beside narrow peaks and in dips. Those at the Fermi level are averaged over about 0.1 eV, so beside a steep edge they take in its tail.", "The rest of the states lies in shells that aren't named, such as most elements' outer s, or in no orbital, as between the atoms. Most metals' empty p shells aren't projected on, so their neighbours' counts and shares take in part of that weight.", "The d shell of La is wide enough to take in part of the neighbours' states, so its weight in the filled states and at the Fermi level can be too high.", "The f shell of La is empty in the free atom, so its count is mixed in from other states, and its weight in the filled states and at the Fermi level depends much on the projection.", "These states are calculated without spin–orbit coupling, which would split In 5p."], "structure": {"cell": {"a": 5.162, "c": 4.512}, "sites": [["La", "2e", 0, 0.5, 0.5], ["Mg", "1a", 0, 0, 0], ["In", "1c", 0.5, 0.5, 0], ["N", "1b", 0, 0, 0.5]], "relaxed_in": "r²SCAN", "starting_structure": "a calculated one from the Alexandria database"}, "values": {"filled_shells": {"La 5d": {"electrons_per_atom": 2.0, "centre_eV": -2.07, "lower_mark_eV": -4.9, "upper_mark_eV": -0.4}, "La 4f": {"electrons_per_atom": 0.2, "centre_eV": -1.77, "lower_mark_eV": -3.9, "upper_mark_eV": -0.4}, "In 5s": {"electrons_per_atom": 1.2, "centre_eV": -5.24, "lower_mark_eV": -5.8, "upper_mark_eV": -3.7}, "In 5p": {"electrons_per_atom": 2.5, "centre_eV": -1.13, "lower_mark_eV": -2.4, "upper_mark_eV": -0.4}, "N 2p": {"electrons_per_atom": 4.2, "centre_eV": -3.11, "lower_mark_eV": -4.4, "upper_mark_eV": -1.7}}, "states_at_the_fermi_level_per_eV_per_atom": 0.25, "mean_states_per_eV_per_atom_in_ranges_from_the_fermi_level": {"−1.5 to 0 eV": 0.58, "−0.3 to 0 eV": 0.29, "0 to 0.3 eV": 0.25, "0 to 1.5 eV": 0.53}, "shares_at_the_fermi_level_percent": {"La 5d": 59, "In 5p": 22, "La 4f": 6, "N 2p": 2, "the rest": 11}, "states_at_the_fermi_level_per_eV_per_atom_of_its_element": {"La 5d": 0.37, "La 4f": 0.04, "In 5s": 0.005, "In 5p": 0.29, "N 2p": 0.02}}, "ground_state": {"method": "r²SCAN", "program": "our DFT code", "energy_above_hull_meV_per_atom": 66, "magnetic_order": "none"}, "notes_on_the_results": {"notes": ["Within 1.5 eV of the Fermi level the density of states, per eV and atom and averaged over about 0.1 eV, is highest (0.82) at −0.50 eV. It stays above half of that from −2.33 to −0.28 eV, which reaches beyond those 1.5 eV. Within 1.5 eV of the Fermi level it is lowest (0.22) at +0.05 eV."]}, "run_times": {"this_property": ["Our DFT code, r²SCAN single point with density of states (5 atoms, 392 k-points, 2,535-point k-mesh for the density of states): 27 s on 4 vCPUs (AMD EPYC)."]}}